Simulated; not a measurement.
{"series": "the O vacancy in a stack of SiO₂ on Si(110), by its depth at interface 1, Si(110) under SiO₂", "what_changes": "its depth, and with it the local bonds and strain, and the potential of any built-in field, which in a glass is an accident of this small cell", "about": "These values are gathered from the members' own records, and the series may have further members that aren't given here. A pair of members is compared in the methods that have both. The methods disagree on it if two put it in opposite orders, each by more than any stated margin, and it's otherwise too close to tell if one is within that margin. Signs are counted likewise. A percentage is null where the mean size is within the margin. Agreement between methods doesn't show that they're right.", "quantities": [{"quantity": "the level +2/+1, in eV over the valence edge of Si"}, {"quantity": "the level +2/0, in eV over the valence edge of Si"}, {"quantity": "the level +1/0, in eV over the valence edge of Si"}, {"quantity": "the formation energy of charge +2, in eV, with atoms exchanged with their elements and the Fermi level at the valence edge of Si"}, {"quantity": "the formation energy of charge +1, in eV, with atoms exchanged with their elements and the Fermi level at the valence edge of Si"}, {"quantity": "the formation energy of charge 0, in eV, with atoms exchanged with their elements", "methods_and_checks": ["Plane-wave PAW DFT, with waves that fade out about a cutoff of 510 eV and end at 561, the one k-point (¼, ¼, ¼) and 0.01 eV of Gaussian smearing. The meta-GGA r²SCAN and the screened hybrid HSE06 each relaxed all the atoms, at a fixed lattice. Each cell is a periodic stack of 200 to 350 atoms or so, and a charge's images are corrected for in a model of layered dielectrics. Each charge has the lowest form that a search found near that site with the charge kept at the defect. Where a level lies outside the stack's gap, one of its charges is only metastable, and may lie several eV over a form that gives its carrier to the bands. A layer's band edges are calculated apart, in the same functional on a k-mesh, and lined up by the potential at its inner atoms. They are the bulk material's, and lack a thin layer's confinement, though a monolayer's are those of the lone sheet. A crystal's have r²SCAN's shift from spin–orbit coupling, which nothing else has, and a glass's lie in the tails of its bands. Against 10 measured levels of dangling bonds at Si and SiC under SiO₂, HSE06 was 0.58 eV off on average (28% of the gap). That failed our check, as it did no better between like cases than predicting no change. On Si its +1/0 levels were on average 0.31 eV too low (28%), and its 0/−1 levels 0.13 eV too high (12%). On SiC those of a C adatom over a second-layer C, which may not be the measured centre, were 2.01 eV too high (62%). Against 46 measured levels of main-group defects in bulk crystals, placed in the middle of such stacks' channels, HSE06 gave a value for 43, and was 0.13 eV off on average (7% of the gap). That missed our marks, but beat predicting no change between like cases. Against 24 measured levels of transition metals placed likewise, HSE06 was 0.18 eV off on average (13% of the gap). That passed our check. Against 9 measured levels in insulators, which are less surely assigned, HSE06 gave a value for 7, and was 0.54 eV off on average (8% of the insulator's calculated gap), mostly too low. That missed our marks, but beat predicting no change between like cases. Against 36 measured valence offsets at insulators, HSE06 was 0.73 eV off on average (36% of their size), mostly too low. That missed our marks, but beat predicting no change between like cases. HSE06's isotropic hyperfine couplings were a median of 22% from 9 measured ones. That missed our marks, but beat predicting no change between like cases."], "members": [{"member": "0.2 Å into the amorphous SiO₂ from interface 1, Si(110) under SiO₂ (at O161, which was bonded to two Si)", "note": "A cell of twice the area moves HSE06's energy of charge +2 by +0.21 eV, so the values aren't converged to better than that.", "HSE06": 4.43, "HISS": 4.81, "r²SCAN": 4.58}, {"member": "0.7 Å into the amorphous SiO₂ from interface 1, Si(110) under SiO₂ (at O176, which was bonded to two Si)", "HSE06": 4.95, "HISS": 5.37, "r²SCAN": 5.06}, {"member": "2.4 Å into the amorphous SiO₂ from interface 1, Si(110) under SiO₂ (at O177, which was bonded to two Si)", "note": "A cell of twice the area moves HSE06's energy of charge +2 by +0.26 eV, so the values aren't converged to better than that.", "HSE06": 5.51, "HISS": 5.96, "r²SCAN": 5.66}, {"member": "3.5 Å into the amorphous SiO₂ from interface 1, Si(110) under SiO₂ (at O229, which was bonded to two Si)", "note": "A cell of twice the area moves HSE06's energy of charge +2 by -0.28 eV, so the values aren't converged to better than that.", "HSE06": 5.65, "HISS": 6.08, "r²SCAN": 5.84}, {"member": "4.3 Å into the amorphous SiO₂ from interface 1, Si(110) under SiO₂ (at O183, which was bonded to two Si)", "HSE06": 5.43, "HISS": 5.86, "r²SCAN": 5.58}, {"member": "5.1 Å into the amorphous SiO₂ from interface 1, Si(110) under SiO₂ (at O209, which was bonded to two Si)", "HSE06": 5.45, "HISS": 5.88, "r²SCAN": 5.6}], "agreement": {"margin": 0.05, "all methods": {"on_each_member's_sign": {"agree": 6, "disagree": 0}, "on_each_pair's_order": {"agree": 14, "disagree": 0, "too_close_to_tell": 1}}, "HISS against HSE06": {"on_each_member's_sign": {"agree": 6, "disagree": 0}, "on_each_pair's_order": {"agree": 14, "disagree": 0, "too_close_to_tell": 1}, "mean_difference": 0.423, "mean_absolute_difference_as_percent_of_the_mean_size": 8.1, "mean_absolute_difference_in_changes_between_members_as_percent_of_their_mean_size": 4.9}, "r²SCAN against HSE06": {"on_each_member's_sign": {"agree": 6, "disagree": 0}, "on_each_pair's_order": {"agree": 14, "disagree": 0, "too_close_to_tell": 1}, "mean_difference": 0.15, "mean_absolute_difference_as_percent_of_the_mean_size": 2.9, "mean_absolute_difference_in_changes_between_members_as_percent_of_their_mean_size": 5.1}}}]}